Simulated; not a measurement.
{"formula": "CaSc3Fe", "space_group": "Pm-3m", "property": "orbital make-up of the electronic states", "method": {"name": "r²SCAN, with Löwdin's projections of the states", "program": "our DFT code", "known_error": "In our tests on 61 crystals, our DFT code and VASP agreed within 0.05 eV on a centre and 1 point on a share nine times in ten, but another choice of orbitals often changes a share by 10 to 60% of itself, and typically moves a centre by 0.1 eV, or by 0.3 for an early metal's d and 0.7 for a metal's p."}, "notes": ["Our DFT code projects the states on free atoms' orbitals, made orthogonal by Löwdin's method, and our own script averages over energy, so counts and shares are approximate.", "A shell's centre is the mean energy of the middle 80% of its filled states, over all its element's atoms, and its marks are the means around their 10% and 90% points. Its count includes its share of the bonds, so a formally empty shell has one too.", "Energies are from the Fermi level, and states are counted down to −12 eV, or −17 for Sc 3d. A shell may have gaps between its marks, so its centre is a mean and needn't be a level. Weight in a distant band can pull a mark far out, and the centre too.", "Densities of states are of both spins, and are converged to about 5%, except beside narrow peaks and in dips. Those at the Fermi level are averaged over about 0.1 eV, so beside a steep edge they take in its tail.", "The rest of the states lies in shells that aren't named, such as most elements' outer s, or in no orbital, as between the atoms. Most metals' empty p shells aren't projected on, so their neighbours' counts and shares take in part of that weight.", "The empty d shell of Ca is projected on for the shares, and not for the counts.", "The d shells of Ca and Sc are wide enough to take in part of the neighbours' states, so their weight in the filled states and at the Fermi level can be too high.", "The remaining notes are on the crystal's structure and ground state.", "r²SCAN puts the magnetic metals Cr, Fe and Co too low in energy beside many of their compounds, so one that has been made can seem unstable, most of all where that element is among its competing phases.", "r²SCAN can give a metal moments that are too large, or that the real one lacks, and can choose the wrong order."], "structure": {"cell": {"a": 5.001}, "sites": [["Ca", "1a", 0, 0, 0], ["Sc", "3c", 0, 0.5, 0.5], ["Fe", "1b", 0.5, 0.5, 0.5]], "relaxed_in": "r²SCAN", "starting_structure": "a calculated one from the Alexandria database"}, "values": {"filled_shells": {"Sc 3d": {"electrons_per_atom": 1.9, "centre_eV": -1.41, "lower_mark_eV": -2.4, "upper_mark_eV": -0.4}, "Fe 3d": {"electrons_per_atom": 7.1, "centre_eV": -1.78, "lower_mark_eV": -2.4, "upper_mark_eV": -0.9}}, "states_at_the_fermi_level_per_eV_per_atom": 0.74, "mean_states_per_eV_per_atom_in_ranges_from_the_fermi_level": {"−1.5 to 0 eV": 0.97, "−0.3 to 0 eV": 0.5, "0 to 0.3 eV": 1.11, "0 to 1.5 eV": 1.31}, "shares_at_the_fermi_level_percent": {"Sc 3d": 61, "Ca 3d": 16, "Fe 3d": 6, "the rest": 17}, "states_at_the_fermi_level_per_eV_per_atom_of_its_element": {"Ca 3d": 0.59, "Sc 3d": 0.75, "Fe 3d": 0.22}}, "ground_state": {"method": "r²SCAN", "program": "our DFT code", "energy_above_hull_meV_per_atom": 179, "magnetic_order": "ferrimagnetic"}, "notes_on_the_results": {"notes": ["Within 1.5 eV of the Fermi level the density of states, per eV and atom and averaged over about 0.1 eV, is highest (1.91) at the upper end of that range. Within 1.5 eV of the Fermi level it is lowest (0.33) at −0.30 eV."]}, "run_times": {"this_property": ["Our DFT code, r²SCAN single point with density of states, 2 runs (5 atoms, 7×7×7 k-mesh, 13×13×13 k-mesh for the density of states, spin-polarised): 55 to 59 s each on 4 vCPUs (Intel Xeon).", "Of these, the runs added for the analysis of the shells (methods run: r²SCAN) used 3.9 vCPU-minutes.", "Of these, the runs added for the analysis of the Fermi level (methods run: r²SCAN) used 3.7 vCPU-minutes.", "A calculation may also rest on runs that weren't added for it."]}}